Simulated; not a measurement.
{"formula": "LiCeTe2", "space_group": "R-3m", "property": "refractive index and optical absorption", "method": {"name": "r²SCAN+rVV10 by independent particles, moved to HSE06's gap, without excitons, local fields, phonons or spin–orbit coupling", "program": "dft", "known_error": "We have no test on magnets, and in our tests on 54 other crystals with direct gaps over 1.2 eV, it missed the refractive index measured below the gap by 3% on average."}, "notes": ["Spin–orbit coupling, which is left out, splits a partly filled f shell, and may change the gap and this spectrum markedly.", "The onsets share the error of HSE06's gap. We have no test on such magnets, and in our tests on 44 magnetic insulators of 3d metals HSE06 missed the measured gap by 0.7 eV on average.", "The remaining notes are on the crystal's structure and ground state.", "r²SCAN leaves the 4f electron of trivalent Ce at the Fermi level, which can make an insulator a metal. A partly filled 4f shell has several states in r²SCAN, and a calculation can end in one that is up to 0.1 eV per atom above the lowest.", "r²SCAN+rVV10 can choose the wrong magnetic order, or give one to a crystal that really has none."], "caution": "Some of these results are doubtful; see the notes after them.", "values": {"refractive_index_at_long_wavelengths": 2.55, "electronic_permittivity": 6.51, "refractive_index_at_589_nm": 2.78, "refractive_index_at_589_nm_by_polarisation": {"across c": 2.81, "along c": 2.7}, "birefringence_at_long_wavelengths": 0.076, "birefringence_at_589_nm": 0.111, "abbe_number": null, "onset_of_direct_absorption_at_1_per_μm_eV": 2.23, "onset_above_band_gap_eV": 0.57, "onset_of_direct_absorption_at_10_per_μm_eV": 3.39, "direct_absorption_at_589_nm_per_μm": 0.097, "efficiency_of_an_ideal_solar_cell_0.5_μm_thick_by_direct_absorption_percent": 8.9}, "structure": {"cell": {"a": 4.495, "c": 21.1}, "sites": [["Li", "3a", 0, 0, 0], ["Ce", "3b", 0, 0, 0.5], ["Te", "6c", 0, 0, 0.2541]], "relaxed_in": "r²SCAN+rVV10", "starting_structure": "a calculated one from the Alexandria database"}, "ground_state": {"method": "r²SCAN+rVV10", "program": "dft", "energy_above_hull_meV_per_atom": 15, "magnetic_order": "antiferromagnetic"}, "notes_on_the_results": {"notes": ["Every transition is moved up by 1.25 eV, which makes the least direct gap 2.10 eV, as in HSE06. The band gap in HSE06 is 1.66 eV, and without phonons nothing is absorbed between the two.", "The transition across r²SCAN+rVV10's least direct gap is weak: its Kane energy 2|p|²/m is 0.02 eV, as a mean over polarisations. The first transition at that point whose mean Kane energy is 1 eV or more lies 1.56 eV higher.", "Some polarisation reaches 1 per μm at 2.21 eV, but from 2.44 to 2.64 eV none does, and only at 3.13 eV do they all. By axis, it is first reached at 2.22 eV across c and 3.12 eV along c. In between, the strongest absorption falls back to 0.77 per μm, at 2.52 eV.", "Up to 9 eV, the mean ε₂, smoothed by 0.1 eV, has peaks of 11 at 4.1 eV and 12 at 6.4 eV.", "Light of 589 nm lies above the direct gap, so the index there is the real part of a complex one, which we haven't tested and which can change fast with the wavelength. The mean index rises by 0.1598 from 656 to 486 nm, for an Abbe number of 11.1, which doesn't count, since the crystal absorbs at or near those wavelengths.", "Sunlight (AM1.5G) offers 23.6 mA/cm² above the band gap of 1.66 eV, of which a film 500 nm thick on a mirror, with no reflection at its front, absorbs 7.2 by direct transitions. With only the radiative loss of a perfect absorber with that gap, a film's efficiency would be 8.9%. With so indirect a gap a real film also absorbs with a phonon's help, as silicon does, and could be far more efficient. That is as uncertain as the absorption near the edge.", "The shift exceeds the gap that it corrects, so the strength of the absorption near the edge is uncertain. Where that absorption is strong, the index is uncertain too, even at long wavelengths. In a magnet one shift for all transitions is crude, and those within an ion's own shell, which colour many such crystals, are missing. If p, d or f levels of Te form a band edge, spin–orbit coupling mixes them, which can brighten a weak or forbidden transition, though not one that parity forbids, and can shrink the spread between polarisations. r²SCAN+rVV10 misplaces the f levels of Ce, so the transitions from or to them are unreliable.", "The order of its spins splits polarisations that the given structure makes alike, so the spread of the onsets is unsure, and the birefringence may owe something to that order.", "A weaker band lies below the main absorption, and the onset at 1 per μm may be either's.", "The remaining notes are on the crystal's structure and ground state.", "Beside the open 4f shell of trivalent Ce, the gap in r²SCAN+rVV10 usually opens at the 4f levels, and one of this size was typically a third of HSE06's in our tests."]}, "run_times": {"this_property": ["HSE06 single point with band energies (8 atoms, 36 k-points, bands at 4 k-points, spin-polarised): 3.0 min on 16 vCPUs (Intel Xeon).", "r²SCAN+rVV10 single point with independent-particle optics, 2 runs (8 atoms, 196 k-points, spin-polarised): 41 s (1 k-point for the optics, 38 empty bands) and 10 min (68 empty bands, k·p interpolation between the k-points) on 16 vCPUs (Intel Xeon).", "Together these used 3.7 vCPU-hours."]}}